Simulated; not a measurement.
{"formula": "Fe2VGe", "space_group": "Fm-3m", "property": "optical response and colour of a metal", "method": {"name": "r²SCAN", "program": "dft", "known_error": "In our tests on 21 metals, its reflectance near 633 nm missed the measured one by 4 percentage points in the median, but by 19 to 28 in copper, TiN and AuAl₂, and in an earlier test by 38 in VN."}, "notes": ["The spectrum is that of independent particles, without local fields or spin–orbit coupling. The free electrons' damping isn't calculated, but taken as 0.1 eV. The transitions between bands are smeared by 0.1 eV, and their lifetimes, which would smooth peaks and dips, are left out.", "A reflectance is a flat surface's at normal incidence, and the colour is that of its mirror reflection in daylight. They and ε are means over polarisations. The film is free-standing and has that mean ε, and the sunlight is AM1.5G. The sphere is far smaller than the wavelength, and a value for a range is a mean over photon energy. The dip is the lowest clear local minimum from 390 to 750 nm, and its place is only rough.", "These are the figures of the magnetic order that is given, and can change much with that order. The plasma energy and colour can be far off if the moments are false. Its magnetic order, with its orbitals, has less symmetry than the structure, and so adds to any difference between polarisations. Domains, or warmth, would average that part out.", "The lowest plasmon is taken as the first energy at which ε₁ rises through zero with an ε₂ under 2, or under 5 if that zero is sharp. The strongest peak of energy loss can lie far higher. Over 8 eV ε₁ often grazes zero, so the plasmon can be many eV wide, and another zero could have counted. Its energy hasn't been tested against measurement.", "The remaining notes are on the crystal's structure and ground state.", "r²SCAN puts the magnetic metals Cr, Fe and Co too low in energy beside many of their compounds, so one that has been made can seem unstable, most of all where that element is among its competing phases.", "r²SCAN can give a metal moments that are too large, or that the real one lacks, and can choose the wrong order."], "caution": "The crystal's structure or ground state is in some doubt; see the notes after the results.", "structure": {"cell": {"a": 5.75}, "sites": [["Fe", "8c", 0.25, 0.25, 0.25], ["V", "4a", 0, 0, 0], ["Ge", "4b", 0.5, 0.5, 0.5]], "relaxed_in": "r²SCAN", "starting_structure": "a calculated one from the Open Quantum Materials Database"}, "values": {"unscreened_plasma_energy_of_free_electrons_eV": 3.71, "polarisation_of_plasmon_and_onset": "in the direction in which the crystal conducts best", "lowest_plasmon_eV": 21.46, "interband_onset_eV": null, "reflectance_percent": {"450 nm": 60, "550 nm": 56, "633 nm": 54, "650 nm": 54}, "permittivity_at_633_nm": {"ε1": 12, "ε2": 26}, "dip_in_reflectance": {"wavelength_nm": 660, "reflectance_percent": 54}, "interband_ε2": {"0.5 eV": 29, "0.75 eV": 28, "1 eV": 29, "1.25 eV": 29, "1.5 eV": 28, "2 eV": 26, "3 eV": 22, "5 eV": 10}, "colour_CIELAB": {"L*": 80, "a*": 0, "b*": -3, "C*": 3}, "sunlight_absorbed_by_an_opaque_piece_percent": 43, "daylight_through_a_10_nm_film_percent": 15, "width_of_hyperbolic_range_eV": null, "absorption_of_a_small_sphere_in_water_um2_per_um3": {"400 to 700 nm": 9.1, "700 to 1350 nm": 3.8}, "mean_interband_ε2_from_800_to_2500_nm": 29}, "ground_state": {"method": "r²SCAN", "program": "dft", "energy_above_hull_meV_per_atom": 62, "magnetic_order": "antiferromagnetic"}, "notes_on_the_results": {"notes": ["The free electrons' plasma energy is 3.71 eV (4.3 at 28° from b, 4.3 at 28° from a and 1.8 along c). The plasmon is given for light polarised in the direction in which the crystal conducts best. That polarisation's ε₁ first rises through zero at 0.78 eV, but with an ε₂ of 37 that is too damped to count as a plasmon. The lowest zero that is sharp, or has little loss, is the plasmon at 21.46 eV.", "Up to 8 eV, the mean ε₂ of the transitions between bands has a local peak of 30 at 2.4 eV. For light polarised in the direction in which the crystal conducts best, the ε₂ of the transitions between bands is already over 1 at 0.3 eV, the lowest energy that is looked at, so no onset is given. A clear window, in which it stays under 1 just above the plasmon, is looked for only where the plasmon lies under 5 eV.", "The absorption of a small sphere of it in water has no strong, clear peak between 0.5 and 5 eV, but rises to 52 μm² per μm³ by 5 eV. The sphere's plasmon needs ε₁ near −3.5 and a small ε₂.", "From 0.41 eV to 0.77 eV, ε₁ is negative for one polarisation and positive for another, and that is the widest of several such stretches. But to count as hyperbolic it has to be larger in size than ε₂ in both, and no such range is 0.05 eV wide. Within that stretch it comes nearest at 0.50 eV, where ε is −34 + 51i along b and 13 + 19i along c.", "The order of its spins splits polarisations that the structure makes alike, so its contrast between polarisations and any hyperbolic range may owe something to that order, and aren't given as values.", "The remaining notes are on the crystal's structure and ground state.", "In its magnetic order, a distortion strains the crystal by up to 2.6%, which is averaged out in the structure that is given."]}, "run_times": {"this_property": ["r²SCAN single point with independent-particle optics (8 atoms, 864 k-points, 124 bands, k·p interpolation between the k-points, spin-polarised): 3.0 min on 4 vCPUs (AMD EPYC)."]}}